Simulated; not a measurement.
{"series": "Knocking atoms off α-cristobalite SiO₂(101) with 4.9 F per nm², then modified (O replaced by 2 F: 6 in the cell, or 3.7 per nm²), along the normal", "what_changes": "the kicked atoms", "about": "These values are gathered from the members' own records, and the series may have further members that aren't given here. A pair of members is compared in the methods that have both. The methods disagree on it if two put it in opposite orders, each by more than any stated margin, and it's otherwise too close to tell if one is within that margin. Signs are counted likewise. A percentage is null where the mean size is within the margin. Agreement between methods doesn't show that they're right.", "quantities": [{"quantity": "the least kick that takes it off, in eV", "methods_and_checks": ["Molecular dynamics in r²SCAN in VASP, on few k-points, with each threshold found to within 3%. Where surfaces are compared, each has one site, chosen for its few bonds to the host, and beside a foreign atom if any is. It needn't be the easiest site. A group's atoms all get the same velocity, and the threshold for a recoil of just one of them could be quite different. A sample was searched again in other functionals. Three thresholds in r²SCAN were checked against electron-beam damage. A threshold's largest part is the energy to free an atom, which was checked by 24 elements' cohesive energies, without zero-point or spin–orbit terms. In r²SCAN those are a mean of 0.36 eV (6%) off, and the differences between elements 0.51 eV (25%), of which 94% have the right sign. The three thresholds meet the marks that were set beforehand, and those differences miss theirs, of 20%. Neither check has a surface of this sort, so it's unchecked."], "members": [{"member": "OSiF₃ from atom 97, with 1 bond to Si", "r²SCAN": 12.9, "PBEsol": 12.4, "RPBE": 10.6}, {"member": "Si from atom 65, with 4 bonds to F and O", "note": "SiF₃ leaves. Its own record lists doubts.", "r²SCAN": 9.93}, {"member": "SiF₃ from atom 65, with 1 bond to O", "note": "SiF₃O leaves.", "r²SCAN": 10.6}]}, {"quantity": "the frozen removal energy, in eV", "methods_and_checks": ["In VASP, on few k-points. The energy to take the kicked atoms far away with every atom frozen, theirs and the slab's, as single points on the r²SCAN structure. The slab and the free atoms are each neutral, and each the lowest that a few starting spins led to. The other methods start from r²SCAN's electronic states, and only rVV10 has long-range dispersion. Nothing relaxes, so it's more than a desorption energy. It can't be measured."], "members": [{"member": "OSiF₃ from atom 97, with 1 bond to Si", "r²SCAN": 6.45, "r²SCAN+rVV10": 6.71, "PBEsol": 6.48, "RPBE": 5.62, "HSE06": 6.23}, {"member": "Si from atom 65, with 4 bonds to F and O", "note": "Its own record lists doubts.", "r²SCAN": 23.74, "r²SCAN+rVV10": 23.85, "PBEsol": 24.0, "RPBE": 22.12, "HSE06": 23.39}, {"member": "SiF₃ from atom 65, with 1 bond to O", "r²SCAN": 6.39, "r²SCAN+rVV10": 6.62, "PBEsol": 6.42, "RPBE": 5.59, "HSE06": 6.21}], "agreement": {"margin": 0.1, "all methods": {"on_each_member's_sign": {"agree": 3, "disagree": 0}, "on_each_pair's_order": {"agree": 2, "disagree": 0, "too_close_to_tell": 1}}, "r²SCAN+rVV10 against r²SCAN": {"on_each_member's_sign": {"agree": 3, "disagree": 0}, "on_each_pair's_order": {"agree": 2, "disagree": 0, "too_close_to_tell": 1}, "mean_difference": 0.2, "mean_absolute_difference_as_percent_of_the_mean_size": 1.6, "mean_absolute_difference_in_changes_between_members_as_percent_of_their_mean_size": 0.9}, "PBEsol against r²SCAN": {"on_each_member's_sign": {"agree": 3, "disagree": 0}, "on_each_pair's_order": {"agree": 2, "disagree": 0, "too_close_to_tell": 1}, "mean_difference": 0.107, "mean_absolute_difference_as_percent_of_the_mean_size": 0.9, "mean_absolute_difference_in_changes_between_members_as_percent_of_their_mean_size": 1.3}, "RPBE against r²SCAN": {"on_each_member's_sign": {"agree": 3, "disagree": 0}, "on_each_pair's_order": {"agree": 2, "disagree": 0, "too_close_to_tell": 1}, "mean_difference": -1.08, "mean_absolute_difference_as_percent_of_the_mean_size": 8.9, "mean_absolute_difference_in_changes_between_members_as_percent_of_their_mean_size": 4.7}, "HSE06 against r²SCAN": {"on_each_member's_sign": {"agree": 3, "disagree": 0}, "on_each_pair's_order": {"agree": 2, "disagree": 0, "too_close_to_tell": 1}, "mean_difference": -0.25, "mean_absolute_difference_as_percent_of_the_mean_size": 2.1, "mean_absolute_difference_in_changes_between_members_as_percent_of_their_mean_size": 1.0}}}]}